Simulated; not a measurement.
{"formula": "C14H18ClN3O4", "space_group": "P-1", "property": "orbital make-up of the electronic states", "method": {"name": "r²SCAN+rVV10, with Löwdin's projections of the states", "program": "our DFT code", "known_error": "In our tests on 61 crystals, our DFT code and VASP agreed within 0.05 eV on a centre and 1 point on a share nine times in ten, but another choice of orbitals often changes a share by 10 to 60% of itself, and typically moves a centre by 0.1 eV, or by 0.3 for an early metal's d and 0.7 for a metal's p."}, "notes": ["Our DFT code projects the states on free atoms' orbitals, made orthogonal by Löwdin's method, and our own script averages over energy, so counts and shares are approximate.", "A shell's centre is the mean energy of the middle 80% of its filled states, over all its element's atoms, and its marks are the means around their 10% and 90% points. Its count includes its share of the bonds, so a formally empty shell has one too.", "Energies are from the valence-band top, and states are counted down to −12 eV. A shell may have gaps between its marks, so its centre is a mean and needn't be a level. Weight in a distant band can pull a mark far out, and the centre too.", "The shares of the highest filled and the lowest empty state are means over any states that are degenerate with them. Those within 0.3 eV can differ, since a flatter band nearby can outweigh that state.", "The rest of the states lies in shells that aren't named, such as most elements' outer s, or in no orbital, as between the atoms.", "The remaining notes are on the crystal's structure and ground state.", "In a crystal of molecules, the gap in r²SCAN+rVV10 was typically 35 to 45% narrower than by G₀W₀ in our tests."], "caution": "Some of these results are doubtful; see the notes after them.", "values": {"filled_shells": {"C 2p": {"electrons_per_atom": 2.7, "centre_eV": -4.99, "lower_mark_eV": -9.3, "upper_mark_eV": -1.3}, "H 1s": {"electrons_per_atom": 0.6, "centre_eV": -6.07, "lower_mark_eV": -9.8, "upper_mark_eV": -3.3}, "O 2p": {"electrons_per_atom": 4.8, "centre_eV": -3.97, "lower_mark_eV": -7.9, "upper_mark_eV": -1.2}, "N 2p": {"electrons_per_atom": 3.3, "centre_eV": -5.66, "lower_mark_eV": -10.3, "upper_mark_eV": -1.1}, "Cl 3p": {"electrons_per_atom": 5.7, "centre_eV": -1.03, "lower_mark_eV": -1.8, "upper_mark_eV": -0.9}}, "shares_within_0.3_eV_of_the_valence_band_top_percent": {"C 2p": 70, "O 2p": 16, "N 2p": 9, "Cl 3p": 3, "H 1s": 1, "the rest": 1}, "shares_within_0.3_eV_of_the_conduction_band_bottom_percent": {"C 2p": 62, "N 2p": 28, "O 2p": 5, "H 1s": 1, "the rest": 3}, "shares_of_the_highest_filled_state_percent": {"C 2p": 73, "O 2p": 13, "N 2p": 10, "Cl 3p": 3, "H 1s": 1, "the rest": 1}, "shares_of_the_lowest_empty_state_percent": {"C 2p": 62, "N 2p": 28, "O 2p": 5, "H 1s": 2, "the rest": 3}}, "structure": {"cell": {"a": 7.398, "b": 7.997, "c": 12.381, "alpha": 98.04, "beta": 93.79, "gamma": 92}, "sites": [["C", "2i", 0.0039, 0.2911, 0.1768], ["C", "2i", 0.0237, 0.0246, 0.2459], ["C", "2i", 0.0499, 0.1236, 0.1634], ["C", "2i", 0.0477, 0.9041, 0.6591], ["C", "2i", 0.0729, 0.6375, 0.7283], ["C", "2i", 0.0987, 0.7356, 0.6436], ["C", "2i", 0.1764, 0.6768, 0.5387], ["C", "2i", 0.3215, 0.1852, 0.5099], ["C", "2i", 0.35, 0.2954, 0.4244], ["C", "2i", 0.429, 0.8574, 0.8791], ["C", "2i", 0.428, 0.2344, 0.3214], ["C", "2i", 0.4531, 0.9773, 0.8097], ["C", "2i", 0.4751, 0.0691, 0.2905], ["C", "2i", 0.4798, 0.6944, 0.8462], ["H", "2i", 0.0273, 0.369, 0.1138], ["H", "2i", 0.0604, 0.8939, 0.2365], ["H", "2i", 0.0659, 0.9775, 0.5933], ["H", "2i", 0.0696, 0.7066, 0.075], ["H", "2i", 0.1089, 0.0711, 0.0888], ["H", "2i", 0.1409, 0.4338, 0.7896], ["H", "2i", 0.1826, 0.1953, 0.5349], ["H", "2i", 0.2217, 0.5989, 0.0306], ["H", "2i", 0.2174, 0.4461, 0.5895], ["H", "2i", 0.2882, 0.6896, 0.3314], ["H", "2i", 0.3005, 0.6915, 0.2037], ["H", "2i", 0.3402, 0.0522, 0.4829], ["H", "2i", 0.3703, 0.886, 0.9569], ["H", "2i", 0.4159, 0.1067, 0.833], ["H", "2i", 0.4129, 0.2283, 0.5826], ["H", "2i", 0.4141, 0.4739, 0.2698], ["H", "2i", 0.4529, 0.9747, 0.3431], ["H", "2i", 0.4659, 0.5927, 0.8947], ["O", "2i", 0.1211, 0.4748, 0.7171], ["O", "2i", 0.1907, 0.7669, 0.4663], ["O", "2i", 0.2019, 0.7061, 0.0761], ["O", "2i", 0.3687, 0.6724, 0.2718], ["N", "2i", 0.2334, 0.5141, 0.5265], ["N", "2i", 0.3076, 0.4519, 0.4345], ["N", "2i", 0.4529, 0.3471, 0.2508], ["Cl", "2i", 0.2232, 0.3511, 0.9287]], "relaxed_in": "r²SCAN+rVV10", "starting_structure": "a measured one from the Crystallography Open Database"}, "ground_state": {"method": "r²SCAN+rVV10", "program": "our DFT code", "energy_above_hull_meV_per_atom": 188, "magnetic_order": "none"}, "notes_on_the_results": {"notes": ["What a shell has below the lowest energy that is counted, as in the 2s bands of N, O and F, is left out, so its count can be short. That limit may run through a band here, so the marks and centres of N 2p may depend on it.", "The remaining notes are on the crystal's structure and ground state.", "Its volume ends 6% smaller than in the measured structure from which it began. The calculation leaves out thermal and zero-point expansion."]}, "run_times": {"this_property": ["Our DFT code, r²SCAN+rVV10 single point with density of states (80 atoms, 48 k-points, 280-point k-mesh for the density of states): 3.2 min on 16 vCPUs (AMD EPYC)."]}}